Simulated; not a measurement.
{"material": "amorphous SiO₂/largely crystalline HfO₂ with an oxide layer of 50% Li and 50% Nb", "family": "dipole layers between amorphous silica and largely crystalline hafnia", "design": {"dopant": "Li", "codopant": "Nb", "share": 50}, "added_cations_1e14_per_cm2": {"Li": 3.63, "Nb": 3.63}, "method": "Learned potentials made this structure. NEP89 quenched the two films, and PET-MAD relaxed them, and then, with every mass set to 25 u, melted the middle of the stack at 5000 K, held it at 3200 K for 4.5 ps, cooled it to 1400 K in 9 ps and then to 100 K, and relaxed it. r²SCAN at 500 eV (PAW, Γ point, dipole correction) then relaxed it for up to 12 steps, towards 0.12 eV/Å. Atoms tagged 0 stayed where the potentials put them, and those tagged 2 moved as one body. The undoped stacks' and crystalline oxides' values were calculated beforehand in the DFT code, with the same PAW files. A threshold shift is the vacuum step of a blank, which is the same stack with a layer of HfO₂, less this stack's.", "check_against_measurements": "This method missed its check: for six elements, differences between mean shifts were 0.32 V off, where 0.25 was allowed and predicting no change gives 0.44. That supports a large change's direction, and not its size. The other quantities are unchecked. No measured shift was compared for Li. No measured shift was compared for Nb.", "limits": "There is no silicon channel, gate metal or fixed charge, and the layer was put at the interface by hand. The potentials have no explicit long-range electrostatics. PET-MAD's energies favour large dipoles more than r²SCAN's do, so it probably exaggerates differences between layers. The slab's free faces can set its gap. The melt's height is fixed by an assumed volume for each oxide, which the added thickness mostly repeats.", "note": "This is one small glass. Its step scatters from glass to glass by 0.6 to 1.2 V, depending on the layer, so only the mean of many is a prediction. A state's shares are as the DFT code divides it among the atoms, and another division would give other shares.", "zero_of_the_shifts": "The blank only adds HfO₂ to HfO₂, which should shift nothing, yet its vacuum step lies 0.26 ± 0.05 V from that of the stack with no layer, for an unknown cause. So the zero of these shifts is unsure by about that much, and those from the blank were mostly more negative than the measured ones.", "threshold_shift_of_all_cells_V": {"mean": -0.575, "standard_error": 0.079, "cells": 125, "mean_from_the_stack_with_no_layer": -0.315}, "r2SCAN": {"vacuum_step_hafnia_less_silica_eV": -1.377, "slab_gap_eV": 3.889, "highest_filled_state_shares": {"O": 0.95, "Si": 0.0, "Hf": 0.04, "Li": 0.0, "Nb": 0.01}, "lowest_empty_state_shares": {"O": 0.33, "Si": 0.0, "Hf": 0.07, "Li": 0.0, "Nb": 0.6}, "threshold_shift_V": -0.215, "largest_force_left_eV_per_angstrom": 0.803, "dopants": {"Li": {"effective_coordination_number": 2.96, "oxygen_bond_angstrom": 1.952, "share_of_its_oxygens_on_Si": 0.36, "share_of_its_oxygens_on_Hf": 0.36}, "Nb": {"effective_coordination_number": 4.52, "oxygen_bond_angstrom": 1.914, "share_of_its_oxygens_on_Si": 0.2, "share_of_its_oxygens_on_Hf": 0.6}}, "Si_O_Si_bridges": 46, "oxygens_on_one_Si": 4, "O_O_bonds": 0}, "structure_from_the_learned_potentials": {"cell_angstrom": [10.5, 10.5, 29.0], "elements": "O O O Si O Si O Si O O O Si Si O Si O Si O O Si O O O Si Si O O O Si Si O Si O Si O Si O Si O Si O O Si O Si O O O O Si O O O O O O O O O O Si O Si O Si O O O O O Si O O O O O Hf O Hf Hf Hf Hf O O O O Hf O O Hf O O Hf O O Hf O O Hf O O O Hf O O O O Hf O Hf Hf O O O Hf O Hf O Hf O Hf O O Hf O O O O O O O O O O Hf Hf O Hf O Hf O O Hf O Li O O Li O O O O O O Nb Nb Nb O Li O Nb Li O O", "tags": "00010110010111000001011011011100011010101001101101001010110000110101000111112111221121212222221222112111212122122211121211122221211211212212211211111111111111111111", "positions_angstrom": [[5.747, 2.725, 7.822], [1.735, 3.892, 5.853], [0.318, 4.396, 7.999], [6.284, 3.068, 9.266], [6.294, 5.914, 7.682], [5.025, 4.04, 11.661], [1.476, 3.895, 10.44], [0.259, 4.372, 6.372], [9.318, 0.576, 5.591], [7.807, 5.669, 12.21], [5.131, 6.697, 5.586], [1.031, 7.347, 12.11], [0.649, 4.952, 9.489], [3.535, 3.79, 12.121], [8.843, 1.992, 6.251], [10.344, 5.91, 5.969], [7.461, 5.685, 8.784], [9.013, 8.357, 6.231], [1.593, 8.544, 7.955], [6.577, 9.363, 11.268], [6.5, 4.325, 5.631], [5.787, 9.124, 9.869], [1.192, 0.818, 14.765], [5.953, 2.95, 6.232], [1.796, 7.815, 9.405], [6.4, 8.001, 12.15], [3.918, 0.04, 8.818], [9.87, 5.315, 10.498], [9.384, 5.544, 12.07], [4.358, 8.99, 9.135], [9.634, 3.344, 5.762], [9.035, 6.769, 6.433], [1.346, 0.962, 8.624], [2.016, 4.262, 11.942], [5.982, 2.918, 12.375], [6.416, 5.857, 6.052], [0.817, 8.084, 10.67], [2.049, 9.017, 6.473], [6.73, 1.782, 10.117], [10.226, 0.905, 8.654], [6.965, 6.568, 10.028], [4.352, 7.884, 7.924], [3.193, 3.701, 6.581], [1.617, 6.223, 9.17], [6.591, 6.493, 11.598], [0.735, 9.336, 5.615], [3.211, 8.308, 10.063], [5.312, 5.597, 11.973], [9.304, 1.963, 7.82], [6.734, 1.622, 11.745], [8.743, 6.346, 8.006], [9.842, 10.011, 7.928], [1.425, 3.366, 13.171], [4.4, 3.028, 5.668], [8.182, 9.588, 11.129], [3.531, 5.275, 7.062], [5.11, 3.834, 10.063], [1.794, 5.887, 12.085], [7.236, 1.981, 5.916], [2.794, 10.474, 6.58], [9.833, 9.723, 6.328], [7.792, 6.409, 5.478], [9.234, 0.276, 11.59], [8.266, 1.47, 12.224], [3.943, 6.858, 6.688], [9.852, 0.914, 10.22], [7.516, 4.09, 9.101], [9.987, 7.009, 12.556], [2.828, 7.73, 5.875], [3.059, 2.506, 7.703], [2.815, 0.906, 7.933], [5.983, 0.189, 12.024], [2.257, 0.2, 19.597], [3.87, 7.957, 18.067], [0.337, 2.641, 18.021], [2.081, 5.478, 19.65], [0.452, 5.633, 23.092], [3.79, 5.131, 17.908], [9.16, 3.982, 18.212], [0.502, 1.266, 19.489], [2.203, 8.298, 21.987], [7.451, 5.634, 23.092], [5.629, 2.809, 19.819], [9.155, 2.727, 19.875], [7.452, 6.886, 21.508], [5.754, 5.583, 19.431], [9.201, 8.297, 21.99], [5.884, 8.118, 19.695], [7.45, 4.162, 21.704], [5.698, 3.046, 21.994], [0.45, 9.412, 21.704], [9.2, 4.486, 23.519], [7.453, 0.382, 23.098], [7.449, 1.636, 21.516], [9.759, 4.469, 13.176], [0.451, 0.381, 23.098], [5.706, 9.734, 23.519], [2.201, 4.484, 23.522], [2.116, 4.049, 18.106], [2.224, 2.776, 19.768], [7.454, 9.415, 21.701], [0.449, 8.085, 17.905], [7.635, 6.69, 19.404], [4.024, 10.436, 17.748], [5.696, 1.678, 23.47], [0.868, 5.937, 15.019], [2.2, 6.926, 23.46], [0.392, 6.681, 19.412], [5.701, 6.929, 23.462], [3.95, 5.634, 23.09], [5.668, 4.112, 18.011], [3.948, 4.161, 21.702], [9.199, 9.733, 23.522], [9.203, 1.676, 23.47], [0.068, 1.598, 16.244], [9.202, 5.413, 19.7], [2.231, 9.21, 18.118], [2.199, 1.674, 23.473], [9.229, 9.467, 17.643], [5.699, 4.488, 23.516], [3.981, 1.439, 19.348], [5.624, 0.269, 19.646], [9.203, 7.998, 19.902], [2.199, 3.044, 21.997], [0.451, 6.885, 21.507], [3.952, 6.886, 21.506], [2.204, 9.732, 23.517], [7.4, 2.743, 17.931], [9.204, 6.927, 23.464], [9.254, 0.224, 19.31], [7.237, 10.146, 17.962], [0.451, 1.634, 21.515], [2.126, 8.005, 19.86], [7.614, 5.288, 17.739], [9.199, 3.046, 21.996], [3.854, 6.509, 19.418], [3.948, 1.635, 21.515], [5.704, 8.298, 21.988], [0.718, 0.152, 17.611], [3.953, 0.381, 23.097], [3.956, 9.414, 21.703], [1.777, 3.344, 15.982], [7.407, 1.321, 19.367], [0.451, 4.161, 21.705], [0.886, 1.466, 12.977], [0.37, 5.236, 17.794], [1.755, 8.314, 13.166], [0.21, 6.968, 16.384], [7.842, 6.728, 14.806], [10.058, 8.635, 15.325], [2.204, 9.019, 15.955], [10.338, 10.382, 12.668], [8.148, 7.652, 17.598], [5.892, 8.265, 16.521], [0.467, 4.263, 14.728], [6.89, 6.629, 16.273], [1.06, 9.377, 14.603], [9.046, 0.439, 16.284], [3.357, 2.332, 15.954], [4.003, 2.67, 17.704], [5.512, 9.272, 18.146], [8.908, 7.922, 13.925], [9.625, 3.451, 15.883], [5.74, 5.144, 16.185]]}, "structure_after_r2SCAN": {"cell_angstrom": [10.5, 10.5, 29.0], "elements": "O O O Si O Si O Si O O O Si Si O Si O Si O O Si O O O Si Si O O O Si Si O Si O Si O Si O Si O Si O O Si O Si O O O O Si O O O O O O O O O O Si O Si O Si O O O O O Si O O O O O Hf O Hf Hf Hf Hf O O O O Hf O O Hf O O Hf O O Hf O O Hf O O O Hf O O O O Hf O Hf Hf O O O Hf O Hf O Hf O Hf O O Hf O O O O O O O O O O Hf Hf O Hf O Hf O O Hf O Li O O Li O O O O O O Nb Nb Nb O Li O Nb Li O O", "tags": "00010110010111000001011011011100011010101001101101001010110000110101000111112111221121212222221222112111212122122211121211122221211211212212211211111111111111111111", "positions_angstrom": [[5.747, 2.725, 7.822], [1.735, 3.892, 5.853], [0.318, 4.396, 7.999], [6.254, 3.101, 9.268], [6.294, 5.914, 7.682], [4.887, 4.068, 11.629], [1.261, 3.999, 10.586], [0.259, 4.372, 6.372], [9.318, 0.576, 5.591], [7.725, 5.794, 12.297], [5.131, 6.697, 5.586], [0.911, 7.45, 12.15], [0.57, 5.001, 9.483], [3.383, 3.842, 12.042], [8.843, 1.992, 6.251], [10.344, 5.91, 5.969], [7.461, 5.685, 8.784], [9.013, 8.357, 6.231], [1.593, 8.544, 7.955], [6.518, 9.396, 11.253], [6.5, 4.325, 5.631], [5.797, 9.146, 9.824], [0.231, 1.142, 14.885], [5.953, 2.95, 6.232], [1.786, 7.842, 9.429], [6.28, 8.036, 12.11], [3.918, 0.04, 8.818], [9.678, 5.441, 10.276], [9.264, 5.582, 11.859], [4.356, 8.992, 9.124], [9.634, 3.344, 5.762], [9.035, 6.769, 6.433], [1.346, 0.962, 8.624], [1.866, 4.383, 12.077], [5.832, 2.934, 12.352], [6.416, 5.857, 6.052], [0.825, 8.188, 10.685], [2.049, 9.017, 6.473], [6.667, 1.808, 10.121], [10.226, 0.905, 8.654], [6.92, 6.539, 10.036], [4.352, 7.884, 7.924], [3.193, 3.701, 6.581], [1.576, 6.251, 9.206], [6.484, 6.52, 11.592], [0.735, 9.336, 5.615], [3.224, 8.303, 10.061], [5.216, 5.613, 11.962], [9.304, 1.963, 7.82], [6.62, 1.65, 11.746], [8.743, 6.346, 8.006], [9.842, 10.011, 7.928], [1.387, 3.593, 13.43], [4.4, 3.028, 5.668], [8.124, 9.635, 11.138], [3.531, 5.275, 7.062], [5.065, 3.876, 10.033], [1.739, 6.024, 12.179], [7.236, 1.981, 5.916], [2.794, 10.474, 6.58], [9.833, 9.723, 6.328], [7.792, 6.409, 5.478], [9.134, 0.364, 11.542], [8.159, 1.513, 12.232], [3.943, 6.858, 6.688], [9.774, 0.977, 10.189], [7.516, 4.09, 9.101], [9.851, 7.02, 12.378], [2.828, 7.73, 5.875], [3.059, 2.506, 7.703], [2.815, 0.906, 7.933], [5.893, 0.208, 12.004], [1.204, 0.653, 19.639], [2.81, 8.358, 18.145], [-0.84, 2.988, 17.913], [1.016, 5.914, 19.698], [-0.622, 6.088, 23.15], [2.746, 5.53, 18.003], [8.112, 4.406, 18.36], [-0.565, 1.735, 19.515], [1.129, 8.752, 22.045], [6.377, 6.089, 23.15], [4.597, 3.242, 19.891], [8.145, 3.199, 19.964], [6.379, 7.341, 21.566], [4.694, 6.005, 19.503], [8.127, 8.752, 22.048], [4.814, 8.537, 19.762], [6.376, 4.617, 21.762], [4.624, 3.501, 22.052], [-0.623, 9.867, 21.762], [8.126, 4.941, 23.577], [6.379, 0.836, 23.156], [6.375, 2.09, 21.574], [9.704, 4.324, 12.706], [-0.622, 0.835, 23.156], [4.632, 10.189, 23.577], [1.127, 4.938, 23.58], [1.064, 4.465, 18.13], [1.108, 3.21, 19.781], [6.38, 9.87, 21.759], [-0.631, 8.423, 17.901], [6.534, 7.091, 19.48], [2.978, 10.838, 17.81], [4.622, 2.133, 23.528], [-0.41, 6.104, 14.928], [1.126, 7.381, 23.518], [-0.655, 7.088, 19.46], [4.627, 7.384, 23.52], [2.876, 6.088, 23.148], [4.618, 4.519, 18.082], [2.874, 4.615, 21.76], [8.125, 10.187, 23.58], [8.129, 2.131, 23.528], [-1.092, 1.696, 16.208], [8.14, 5.872, 19.801], [1.166, 9.628, 18.156], [1.125, 2.128, 23.531], [8.152, 9.793, 17.965], [4.625, 4.943, 23.574], [2.916, 1.843, 19.409], [4.53, 0.688, 19.742], [8.123, 8.485, 19.928], [1.125, 3.498, 22.055], [-0.623, 7.34, 21.565], [2.878, 7.341, 21.564], [1.13, 10.186, 23.575], [6.397, 3.126, 17.983], [8.13, 7.382, 23.522], [8.152, 0.707, 19.484], [6.173, 10.57, 18.096], [-0.623, 2.088, 21.573], [1.03, 8.441, 19.909], [6.553, 5.666, 17.829], [8.125, 3.5, 22.054], [2.792, 6.928, 19.491], [2.874, 2.089, 21.573], [4.63, 8.752, 22.046], [-0.43, 0.483, 17.798], [2.88, 0.836, 23.155], [2.882, 9.868, 21.761], [1.006, 3.89, 16.135], [6.3, 1.736, 19.455], [-0.623, 4.615, 21.763], [0.481, 1.847, 13.105], [-0.706, 5.6, 17.87], [1.415, 8.443, 13.304], [-0.707, 7.344, 16.291], [6.863, 7.018, 14.909], [9.382, 8.774, 14.795], [1.22, 9.415, 16.074], [10.309, 10.568, 12.579], [7.034, 8.032, 17.705], [4.841, 8.675, 16.589], [-0.167, 4.366, 14.641], [5.862, 7.02, 16.331], [0.381, 9.634, 14.451], [8.018, 0.397, 16.292], [2.501, 2.825, 15.954], [3.05, 3.059, 17.773], [4.454, 9.67, 18.189], [8.466, 7.365, 13.868], [8.848, 3.454, 15.361], [4.702, 5.544, 16.256]]}, "run_times": ["melt and quench of 2 cells with the learned potential PET-MAD, 64 runs (164 atoms): 2,127 to 5,883 s each on 4 vCPUs (AMD EPYC, Intel Xeon).", "r²SCAN relaxation, 125 runs (164 atoms): 100 to 627 s each on 16 vCPUs (AMD EPYC, Intel Xeon).", "HSE06 single point, 4 runs (164 atoms): 667 to 823 s each on 16 vCPUs (AMD EPYC, Intel Xeon)."]}